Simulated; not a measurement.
{"formula": "EuBe2P2", "space_group": "P-3m1", "property": "orbital make-up of the electronic states", "method": {"name": "r²SCAN, with Löwdin's projections of the states", "program": "our DFT code", "known_error": "In our tests on 61 crystals, our DFT code and VASP agreed within 0.05 eV on a centre and 1 point on a share nine times in ten, but another choice of orbitals often changes a share by 10 to 60% of itself, and typically moves a centre by 0.1 eV, or by 0.3 for an early metal's d and 0.7 for a metal's p."}, "notes": ["Our DFT code projects the states on free atoms' orbitals, made orthogonal by Löwdin's method, and our own script averages over energy, so counts and shares are approximate.", "A shell's centre is the mean energy of the middle 80% of its filled states, over all its element's atoms, and its marks are the means around their 10% and 90% points. Its count includes its share of the bonds, so a formally empty shell has one too.", "Energies are from the Fermi level, and states are counted down to −12 eV, or −17 for Eu 5d and P 3p. A shell may have gaps between its marks, so its centre is a mean and needn't be a level. Weight in a distant band can pull a mark far out, and the centre too.", "Densities of states are of both spins, and are converged to about 5%, except beside narrow peaks and in dips. Those at the Fermi level are averaged over about 0.1 eV, so beside a steep edge they take in its tail.", "The rest of the states lies in shells that aren't named, such as most elements' outer s, or in no orbital, as between the atoms. Most metals' empty p shells aren't projected on, so their neighbours' counts and shares take in part of that weight.", "The d shell of Eu is wide enough to take in part of the neighbours' states, so its weight in the filled states and at the Fermi level can be too high.", "These states are calculated without spin–orbit coupling, which would split Eu 4f.", "The remaining notes are on the crystal's structure and ground state.", "r²SCAN can make the volume of a compound of divalent Eu 5% too small.", "r²SCAN can choose the wrong magnetic order in a metal."], "caution": "The crystal's structure or ground state is in some doubt; see the notes after the results.", "structure": {"cell": {"a": 3.778, "c": 6.729}, "sites": [["Eu", "1a", 0, 0, 0], ["Be", "2d", "1/3", "2/3", 0.3775], ["P", "2d", "1/3", "2/3", 0.7098]], "relaxed_in": "r²SCAN", "starting_structure": "a calculated one, made by putting other elements into a structure from the Materials Project or the Crystallography Open Database and relaxing it with the learned potential PET-OMat"}, "values": {"filled_shells": {"Eu 5d": {"electrons_per_atom": 1.7, "centre_eV": null, "lower_mark_eV": null, "upper_mark_eV": -1.1}, "Eu 4f": {"electrons_per_atom": 6.8, "centre_eV": -0.36, "lower_mark_eV": -0.5, "upper_mark_eV": -0.2}, "P 3p": {"electrons_per_atom": 3.7, "centre_eV": -3.63, "lower_mark_eV": -5.7, "upper_mark_eV": -1.8}}, "states_at_the_fermi_level_per_eV_per_atom": 0.21, "mean_states_per_eV_per_atom_in_ranges_from_the_fermi_level": {"−1.5 to 0 eV": 0.97, "−0.3 to 0 eV": 1.22, "0 to 0.3 eV": 0.11, "0 to 1.5 eV": 0.2}, "shares_at_the_fermi_level_percent": {"Eu 4f": 73, "Eu 5d": 11, "P 3p": 10, "the rest": 7}, "states_at_the_fermi_level_per_eV_per_atom_of_its_element": {"Eu 5d": 0.11, "Eu 4f": 0.78, "P 3p": 0.054}}, "ground_state": {"method": "r²SCAN", "program": "our DFT code", "energy_above_hull_meV_per_atom": 0, "magnetic_order": "ferromagnetic"}, "notes_on_the_results": {"notes": ["Part of Eu 5d lies far down, among the s bands, which pull its lower mark down to −11.0 eV, and can pull its centre too, which comes out at −4.26 eV, so neither is given as a value.", "Within 1.5 eV of the Fermi level the density of states, per eV and atom and averaged over about 0.1 eV, is highest (4.91) at −0.40 eV. It stays above half of that from −0.47 to −0.23 eV. Within 1.5 eV of the Fermi level it is lowest (0.003) at −0.75 eV.", "The remaining notes are on the crystal's structure and ground state.", "r²SCAN puts europium's filled 4f states too high, which often closes a gap, and then makes its magnetic order unreliable. In that functional the crystal's electrons nearly fill whole bands, so the real one may well be a semiconductor."]}, "run_times": {"this_property": ["Our DFT code, r²SCAN single point with density of states (5 atoms, 726 k-points, 4,000-point k-mesh for the density of states, spin-polarised): 20 s on 16 vCPUs (Intel Xeon)."]}}